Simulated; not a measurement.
{"formula": "PbS", "space_group": "Fm-3m", "property": "lattice thermal conductivity", "of": {"temperature_K": 300}, "method": {"name": "the phonons' Boltzmann equation with three-phonon, four-phonon and isotope scattering, and wave-like tunnelling between branches, on forces from r²SCAN+rVV10", "program": "The DFT code, phono3py 4.13 and FourPhonon 1.3, with our own scripts for the force constants", "known_error": "In our tests near 300 K, some in PBEsol, crystals that were too anharmonic for this method or had imaginary modes came out at 0.3 to 4 times the measured value."}, "notes": ["Wavevectors q are in the reciprocal axes of the conventional cell.", "The vibrations are calculated without spin–orbit coupling, which can shift them with such heavy atoms.", "The remaining notes are on the crystal's structure and ground state.", "The ground state's two gaps alone don't show whether spin–orbit coupling has inverted the bands.", "Without spin–orbit coupling, the gap in r²SCAN+rVV10 of a compound of Pb, Bi or Po can be far wider than the real one, as it is in PbTe and Bi₂Te₃.", "With spin–orbit coupling a gap in r²SCAN+rVV10 is usually too narrow, unless the bands are inverted, so it needn't be nearer the real one than the gap without."], "caution": "Some of these results are doubtful; see the notes after them.", "structure": {"cell": {"a": 5.941}, "sites": [["Pb", "4a", 0, 0, 0], ["S", "4b", 0.5, 0.5, 0.5]], "relaxed_in": "r²SCAN+rVV10", "starting_structure": "a measured one from the Crystallography Open Database"}, "values": {"conductivity_W_per_m_K": null}, "measured": ["The measured thermal conductivity of the lattice is 2.48 W/(m K), at 300 K, by steady-state heat flow, on a piece of natural galena (Popov et al., Condensed Matter and Interphases, 2020).", "Defects scatter too, so a real sample's value tends to lie below a perfect crystal's."], "ground_state": {"method": "r²SCAN+rVV10", "program": "dft", "energy_above_hull_meV_per_atom": 0, "magnetic_order": "none"}, "notes_on_the_results": {"notes": ["The conductivity isn't settled, since at 300 K the calculated widths of its phonons are on average 10.1% of their frequencies, and we trust this perturbation theory only up to 8%. The fitted force constants give no imaginary phonon.", "The solution itself came to 1.67 W/(m K), as a mean over directions. That and the figures below may be far off, and count as no values. In our tests, crystals that were too anharmonic mostly came out at 0.4 to 0.9 times their measured conductivities, but CuI at 4 times. The force constants were fitted to the forces in 72 randomly displaced supercells, with Born charges found by perturbation theory with r²SCAN.", "The heat capacity is 1.53 MJ/(m³ K). In displacements as large as classical thermal motion's, the cubic forces are 23% of the harmonic ones. The strongest bonds set that figure, which says little of a loosely held atom. Over all the modes, most of which carry little heat, the phonons' widths are on average 10.1% of their frequencies. Four-phonon collisions make 20% of the scattering of those that carry the heat.", "Half of the heat is carried by phonons below 86 cm⁻¹, and nine tenths below 170, in a spectrum that reaches 241. Half is carried by free paths of over 1.4 nm, in modes that hold 26% of the heat capacity. Half is carried by phonons that are faster than 2.7 km/s, and half by those that live longer than 0.86 ps. These medians follow whichever modes still carry the heat, so more scattering can raise them.", "By frequency, in steps of 20 cm⁻¹ from zero, the shares of the heat are 11, 17, 11, 9, 6, 11, 14, 8, 8 and 4%, with 3% above 200. By branch, counted from the lowest at each wavevector, they are 20, 12, 20, 20, 19 and 9%.", "These are the 8 modes with the largest shares of the heat on this mesh of 9,261 wavevectors, each with its number of equivalent wavevectors, its frequency, speed and lifetime, and their joint share: branch 3 at q = (1/21, 1/21, 1/21), ×8, 15 cm⁻¹, 3.3 km/s, 16 ps, 1.5%; branch 1 at q = (2/21, 2/21, 0), ×12, 11 cm⁻¹, 1.4 km/s, 63 ps, 1.2%; branch 1 at q = (2/21, 0, 0), ×6, 8 cm⁻¹, 1.4 km/s, 92 ps, 1.1%; branch 2 at q = (2/21, 0, 0), ×6, 8 cm⁻¹, 1.4 km/s, 92 ps, 1.1%; branch 2 at q = (1/7, 1/21, 1/21), ×24, 16 cm⁻¹, 2.0 km/s, 14 ps, 1.0%; branch 1 at q = (5/21, 1/7, 1/21), ×48, 23 cm⁻¹, 1.5 km/s, 13 ps, 1.0%; branch 1 at q = (4/21, 2/21, 0), ×24, 17 cm⁻¹, 1.3 km/s, 34 ps, 0.9%; branch 1 at q = (1/7, 1/21, 1/21), ×24, 15 cm⁻¹, 1.8 km/s, 16 ps, 0.9%. The modes nearest Γ also stand for the longer waves that the mesh misses, so their shares, and those of the lowest frequencies, depend on the mesh. The four-phonon rates are sampled at random, so the lifetime and share of a mode that is scattered mostly that way can be far off.", "It would be 26% higher without four-phonon scattering, the same with one isotope of each element, and 4% lower by relaxation times, which treat every collision as resisting the flow. Tunnelling between modes gives 11% of it, or 0.18 W/(m K), which is left out of the shares of the heat above. Tunnelling isn't calculated again for any figure in grains, with one isotope or without four-phonon scattering. Our own correction for the longest sound waves, which phono3py's mesh samples poorly, gives 3% of the conductivity. In grains of 100 nm, whose walls scatter every phonon, it is 1.56 W/(m K), or 93% as much.", "At 300 K its phonons are strongly damped. Heat then also shifts their frequencies, which is left out, and can change the value by a third or more.", "A separate calculation of its harmonic spectrum, by frozen waves, found no imaginary mode at its own wavevectors."]}, "run_times": {"this_property": ["Drawing of randomly displaced supercells: 1 s on 4 vCPUs (AMD EPYC).", "r²SCAN+rVV10 single point, 76 runs: from 15 s (18 atoms, 32 k-points) to 62 s (22 atoms, 36 k-points) on 16 vCPUs, summing to 39 min.", "r²SCAN DFPT permittivity and Born charges with their ground state (2 atoms, 9×9×9 k-mesh, 12×12×12 k-mesh for the field's response in a reduced basis): 71 s on 4 vCPUs (Intel Xeon).", "phono3py and FourPhonon, phonon Boltzmann transport with three-phonon scattering and randomly sampled four-phonon processes, after a fit of force constants to given forces (2 atoms, 9,261 three-phonon q-points): 2.3 min on 16 vCPUs (AMD EPYC).", "Together these used 11 vCPU-hours."]}}